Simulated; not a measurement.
{"formula": "Na2Sc2PaSe6", "space_group": "C2/m", "property": "band gap", "method": {"name": "HSE06, without phonons or spin–orbit coupling", "program": "dft", "known_error": "We have no test on such magnets, and in our tests on four magnetic dioxides of actinides HSE06 missed the measured gap by 0.3 eV on average."}, "notes": ["The least direct gap is taken within one spin.", "HSE06 with spin–orbit coupling isn't set up here for magnets.", "Spin–orbit coupling, which is left out, splits a partly filled f shell, and may change this gap markedly.", "Coordinates of k are in the reciprocal axes of the conventional cell.", "The remaining notes are on the crystal's structure and ground state.", "Few compounds of Pa have been made, so a missing competing phase is likelier than usual.", "A partly filled 5f shell has several states in r²SCAN, and a calculation can end in one that is up to 0.1 eV per atom above the lowest, with another gap and another ranking of the magnetic orders.", "r²SCAN puts the filled 5f levels of protactinium too high and the empty ones too low, so the real gap may be much wider than r²SCAN's.", "The ground state's two gaps alone don't show whether spin–orbit coupling has inverted the bands.", "r²SCAN+rVV10 can choose the wrong magnetic order, or give one to a crystal that really has none."], "caution": "The crystal's structure or ground state is in some doubt; see the notes after the results.", "structure": {"cell": {"a": 6.873, "b": 11.987, "c": 7.243, "beta": 108.29}, "sites": [["Na", "4g", 0, 0.1639, 0], ["Sc", "4h", 0, 0.3332, 0.5], ["Pa", "2c", 0, 0, 0.5], ["Se", "4i", 0.2734, 0, 0.2752], ["Se", "8j", 0.2457, 0.1733, 0.724]], "relaxed_in": "r²SCAN+rVV10", "starting_structure": "a calculated one from the Alexandria database"}, "values": {"band_gap_eV": 1.72, "gap_type": "indirect, but nearly direct", "valence_top_at": "zone-boundary point k = (0, 1, 0)", "conduction_bottom_at": "zone-boundary point k = (0.5, 0.5, −0.5)", "least_direct_gap_eV": 1.74, "least_direct_gap_at": "zone-boundary point k = (0.5, 0.5, −0.5)", "band_gap_with_spin_orbit_eV": null}, "ground_state": {"method": "r²SCAN+rVV10", "program": "dft", "energy_above_hull_meV_per_atom": 30, "band_gap_eV": 0.35, "band_gap_with_spin_orbit_eV": 0.21, "magnetic_order": "ferromagnetic", "kind_of_order_is_decided_in_this_method": false}, "notes_on_the_results": {"notes": ["Both edges belong to the majority spin.", "The remaining notes are on the crystal's structure and ground state.", "The ground state's moments on protactinium are the spins alone, without the orbital moments that spin–orbit coupling brings. The real moments on protactinium, and their order, may be quite different, or they may vanish.", "The magnetic order is undecided, since the lowest states are too close to rank with confidence."]}, "run_times": {"this_property": ["HSE06 single point with band energies, 2 runs (11 atoms, 3×3×3 k-mesh, bands at 5 k-points, spin-polarised): 4.4 to 6.6 min each on 16 vCPUs (Intel Xeon).", "PBEsol+U single point, 2 runs (11 atoms, 12 k-points, spin-polarised): 8 to 96 s each on 4 vCPUs (AMD EPYC).", "PBEsol+U search for the lowest filling of the orbitals (11 atoms, 12 k-points, spin-polarised, light settings): 69 s on 4 vCPUs (Intel Xeon).", "Together these used 3.1 vCPU-hours."]}}